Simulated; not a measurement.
{"formula": "La3YAl4", "space_group": "P4/mmm", "property": "plasma frequency and Fermi velocity", "method": {"name": "r²SCAN", "program": "The DFT code and BoltzTraP2 26.3.1", "known_error": "In our tests on 28 metals, its plasma frequencies missed the measured ones by 13% in the median and were mostly too high, most of all in the magnets Fe and FeSn, at 1.7 and 2.6 times the measured."}, "notes": ["BoltzTraP2 interpolated the bands from 255 irreducible k-points. The sums over the Fermi surface are at 300 K, without spin–orbit coupling. The plasma frequency is Drude's, unscreened. All electrons are taken to have one mean free path λ, which isn't calculated. Correlations that make electrons heavier are left out."], "values": {"plasma_frequency_eV": 2.98, "rms_fermi_velocity_1e5_m_per_s": 5.61, "resistivity_times_mean_free_path_1e-16_ohm_m2": 34.3, "lowest_plasma_frequency_eV": 2.35, "highest_plasma_frequency_eV": 3.26, "resistivity_times_mean_free_path_along_best_axis_1e-16_ohm_m2": 28.9, "resistivity_times_mean_free_path_along_worst_axis_1e-16_ohm_m2": 54.6}, "structure": {"cell": {"a": 3.752, "c": 15.119}, "sites": [["La", "1a", 0, 0, 0], ["La", "2g", 0, 0, 0.2577], ["Y", "1b", 0, 0, 0.5], ["Al", "2h", 0.5, 0.5, 0.1291], ["Al", "2h", 0.5, 0.5, 0.3918]], "relaxed_in": "r²SCAN", "starting_structure": "a calculated one from the Alexandria database"}, "ground_state": {"method": "r²SCAN", "program": "dft", "energy_above_hull_meV_per_atom": 72, "magnetic_order": "none"}, "notes_on_the_results": {"notes": ["The plasma frequency is 3.26 eV in the ab plane and 2.35 along c, with a root mean square of 2.98. On their own k-mesh, these sums have 0.29 states per eV and atom at the Fermi level.", "The resistivity times λ is 28.9 × 10⁻¹⁶ Ω m² in the ab plane and 54.6 along c, with a harmonic mean of 34.3."]}, "run_times": {"this_property": ["r²SCAN single point with band energies (8 atoms, 256 k-points, bands at 45 k-points): 16 s on 4 vCPUs (AMD EPYC).", "r²SCAN single point with band energies, 4 runs (8 atoms, 256 k-points): from 7 s (bands at 110 k-points) to 12 s (bands at 320 k-points) on 16 vCPUs (AMD EPYC), summing to 35 s.", "BoltzTraP2, band interpolation and Boltzmann transport, 3 runs (8 atoms): from 4 s (6 bands, 45 irreducible k-points) to 5 s (7 bands, 255 irreducible k-points) on 4 vCPUs (Intel Xeon), summing to 14 s.", "Together these used 11 vCPU-minutes."]}}